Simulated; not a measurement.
{"material": "I4/mcm Mo₂B(101) on Pm-3m MgPd(110)", "family": "joints between two conductors", "design": {"substrate": "MgPd", "film": "Mo2B", "fit": 1}, "method": "One abrupt interface between two stoichiometric slabs in vacuum, at 0 K, with the film strained to the substrate. Indices are on the axes of each space group's standard setting. Each crystal was relaxed beforehand in r²SCAN+rVV10 in VASP. The learned potential PET-MAD ranked its faces and endings, and with D3 chose the arrangement, and but for magnetic metals and some other magnets set the film's thinning and inner displacements and each slab's far face, which DFT holds as they are. r²SCAN+rVV10 in our DFT code (PAW, 480 eV, dipole correction) relaxed up to 6 Å on each side of the interface, and the same atoms of each slab alone, for up to three pairs of endings. The values are those of the pair with the highest work of separation less the cost of its two cuts, which is the potential's less what the bare slabs gain in DFT.", "check_against_measurements": {"summary": "The works were compared with published values for 30 pairs. The 6 pairs of solid elements, whose values rest on estimated surface energies, were 0.27 J/m² off (root mean square), but the 24 of a metal on a carbide, nitride or boride, mostly measured as liquid drops and then raised by 28% (the median by which the solid metals' calculated surface energies exceed their liquids' measured surface tensions), were 1.3 J/m² too high on average, and their differences hardly beat predicting none (1.15 against 1.26 J/m²). The work functions of 41 faces, nearly all of elements, were 0.31 eV off, and 0.11 eV too low on average. Works between other compounds, and the distance, are unchecked. About a fifth of the library was added after this comparison: most of its magnets, ordered alloys and semimetals, every crystal of over 24 atoms, and those with Pr, Nd or a noble gas.", "properties": {"work of separation": {"bar": "missed, with an error in a change of 1.18 J/m², against a bar of 0.45 and 1.44 for predicting no change", "least_change_taken_as_resolved": "1.45 J/m²"}, "contact potential": {"bar": "missed, with an error in a change of 0.41 eV, against a bar of 0.30 and 0.82 for predicting no change", "least_change_taken_as_resolved": "0.45 eV"}}}, "warnings": ["Nothing tests how far the two crystals would react in time, or whether this interface could be grown. Other faces, endings or oxygen contents can give very different values."], "substrate": {"formula": "MgPd", "space_group": "Pm-3m", "lattice_lengths_A": [3.142, 3.142, 3.142], "face": "(110)", "cells_in_the_ending": 1, "outer_planes_before_relaxing": "MgPd, MgPd at 2.2 Å", "on_the_relaxed_bare_face": "each element's outermost atom lies at a depth of 0.0 Å for Mg and 0.3 Å for Pd", "bare_work_function_eV": 4.21}, "film": {"formula": "Mo2B", "space_group": "I4/mcm", "lattice_lengths_A": [5.533, 5.533, 4.753], "face": "(101)", "cells_in_the_ending": 1, "outer_planes_before_relaxing": "MoB, Mo at 0.6 Å, MoB at 1.9 Å, Mo at 2.4 Å", "on_the_relaxed_bare_face": "each element's outermost atom lies at a depth of 0.0 Å for Mo and 0.3 Å for B", "note": "The lattice lengths are the unstrained crystal's, and the bare levels the strained film's.", "bare_work_function_eV": 4.16}, "fit": "5 cells of Mo₂B(101) on 7 of MgPd(110), with [010] along [1-11], in 97.7 Å² and 189 atoms; the film is strained by +0.9% and −4.0% in the plane and +1.1% along its normal", "values": {"work_of_separation_J_per_m2": 3.11, "shortest_distance_across_A": 2.43, "contact_potential_eV": -0.06}, "standard_errors": {}, "definitions": {"work_of_separation_J_per_m2": "The energy to part the interface into two relaxed slabs, with the film still strained.", "shortest_distance_across_A": "The shortest distance between an atom of the substrate and one of the film.", "contact_potential_eV": "The film's work function less the substrate's, on the bare faces that join."}, "search": ["the learned potential PET-MAD, with D3's dispersion, relaxed 32 placings, and has a work of separation of 3.20 J/m² for this one", "MgPd ends, before relaxing and in one cell of its face, in MgPd, MgPd at 2.2 Å", "Mo₂B ends, before relaxing and in one cell of its face, in MoB, Mo at 0.6 Å, MoB at 1.9 Å, Mo at 2.4 Å"], "other_endings": [], "bonding": "shortest distance across 2.43 Å (B–Mg, the film's atom first); contacts within 1.17 times their covalent radii and 0.7 Å of both atoms' shortest: B–Mg 3.1 per nm² at 2.43–2.49 Å, Mo–Pd 13.3 per nm² at 2.55–3.16 Å, Mo–Mg 12.3 per nm² at 2.81–3.13 Å", "structure": {"cell_A": [[3.142, 4.444, 0.0], [-15.711, 8.887, 0.0], [0.0, 0.0, 38.4]], "symbols": "Mg Pd Mg Pd Mg Pd Mg Pd Mg Pd Mg Pd Mg Pd Mg Pd Mg Pd Mg Pd Mg Pd Mg Pd Mg Pd Mg Pd Mg Pd Mg Pd Mg Pd Mg Pd Mg Pd Mg Pd Mg Pd Mg Pd Mg Pd Mg Pd Mg Pd Mg Pd Mg Pd Mg Pd Mg Pd Mg Pd Mg Pd Mg Pd Mg Pd Mg Pd Mg Pd Mg Pd Mg Pd Mg Pd Mg Pd Mg Pd Mg Pd Mg Pd Mo B Mo Mo B Mo Mo B Mo Mo B Mo Mo B Mo Mo B Mo Mo B Mo Mo B Mo Mo B Mo Mo B Mo Mo B Mo Mo B Mo Mo B Mo Mo B Mo Mo B Mo Mo B Mo Mo B Mo Mo B Mo Mo B Mo Mo B Mo Mo B Mo Mo B Mo Mo B Mo Mo B Mo Mo B Mo Mo B Mo Mo B Mo Mo B Mo Mo B Mo Mo B Mo Mo B Mo Mo B Mo Mo B Mo Mo B Mo Mo B Mo", "substrate_atoms": 84, "positions_from_the_learned_potential_A": [[-12.57, 11.11, 6.92], [-11.0, 8.89, 7.15], [-12.57, 8.89, 9.25], [-11.0, 11.11, 9.21], [-12.57, 11.11, 11.43], [-11.0, 8.89, 11.43], [-12.57, 8.93, 13.69], [-11.01, 11.14, 13.66], [-12.52, 11.22, 16.0], [-10.98, 8.95, 15.89], [-12.4, 9.28, 18.3], [-10.6, 11.43, 18.26], [-9.43, 11.11, 6.92], [-7.86, 8.89, 7.15], [-9.43, 8.89, 9.25], [-11.0, 6.66, 9.21], [-9.43, 11.11, 11.43], [-7.86, 8.89, 11.43], [-9.45, 8.92, 13.63], [-11.03, 6.69, 13.6], [-9.46, 11.18, 15.85], [-7.87, 8.95, 15.81], [-9.25, 9.0, 18.28], [-10.83, 6.82, 17.75], [-6.28, 6.67, 6.92], [-4.71, 4.44, 7.15], [-6.28, 4.44, 9.25], [-4.71, 6.66, 9.21], [-6.28, 6.67, 11.43], [-4.71, 4.44, 11.43], [-6.26, 4.47, 13.65], [-4.71, 6.69, 13.64], [-6.23, 6.74, 15.86], [-4.71, 4.48, 15.9], [-6.26, 4.74, 18.22], [-4.59, 6.89, 18.21], [-9.43, 6.67, 6.92], [-7.86, 4.44, 7.15], [-6.28, 8.89, 9.25], [-7.86, 6.66, 9.21], [-9.43, 6.67, 11.43], [-7.86, 4.44, 11.43], [-6.27, 8.92, 13.64], [-7.8, 6.69, 13.59], [-9.38, 6.72, 15.65], [-7.79, 4.51, 15.84], [-6.29, 8.97, 17.97], [-7.98, 6.74, 17.87], [-3.14, 6.67, 6.92], [-1.57, 4.44, 7.15], [-3.14, 4.44, 9.25], [-1.57, 6.66, 9.21], [-3.14, 6.67, 11.43], [-1.57, 4.44, 11.43], [-3.18, 4.45, 13.63], [-1.63, 6.66, 13.59], [-3.18, 6.71, 15.89], [-1.66, 4.46, 15.81], [-3.1, 4.57, 18.35], [-1.46, 6.8, 17.88], [-0.0, 2.22, 6.92], [-14.14, 8.89, 7.15], [-12.57, 13.33, 9.25], [-14.14, 11.11, 9.21], [0.0, 2.22, 11.43], [-14.14, 8.89, 11.43], [-15.67, 8.92, 13.67], [-14.09, 11.15, 13.66], [0.01, 2.26, 15.8], [-14.07, 9.0, 15.98], [-0.13, 0.18, 18.14], [1.36, 2.35, 18.15], [-3.14, 2.22, 6.92], [1.57, 4.44, 7.15], [0.0, 4.44, 9.25], [-1.57, 2.22, 9.21], [-3.14, 2.22, 11.43], [1.57, 4.44, 11.43], [-0.01, 4.44, 13.62], [-1.56, 2.22, 13.59], [-3.21, 2.24, 15.65], [1.57, 4.48, 15.81], [-0.08, 4.5, 17.96], [-1.78, 2.29, 17.77], [-7.54, 4.27, 31.48], [-6.6, 8.3, 31.15], [-5.36, 6.16, 31.05], [-7.6, 6.7, 29.83], [-7.56, 9.07, 29.62], [-5.4, 8.57, 29.18], [-5.46, 6.19, 28.0], [-3.28, 5.68, 27.61], [-7.73, 8.02, 27.42], [-5.57, 8.64, 26.17], [-4.42, 6.57, 25.88], [-6.61, 6.0, 25.58], [-7.8, 8.09, 24.32], [-5.57, 7.47, 24.14], [-4.48, 5.41, 23.77], [-6.73, 6.17, 22.57], [-6.91, 8.59, 22.07], [-4.68, 7.89, 21.99], [-4.54, 5.56, 20.71], [-7.91, 9.3, 20.61], [-6.82, 7.22, 20.19], [-3.14, 4.27, 31.48], [-5.35, 3.85, 31.15], [-0.96, 6.16, 31.05], [-3.2, 6.7, 29.83], [-6.3, 4.62, 29.62], [-4.15, 4.13, 29.18], [-1.07, 6.19, 28.0], [-2.02, 1.23, 27.61], [-3.33, 8.02, 27.42], [-4.31, 4.2, 26.17], [-3.17, 2.13, 25.88], [-2.22, 6.0, 25.58], [-3.4, 8.09, 24.34], [-4.31, 3.03, 24.13], [-0.08, 5.42, 23.76], [-2.32, 6.16, 22.57], [-5.65, 4.13, 22.12], [-3.41, 3.42, 21.96], [-0.11, 5.6, 20.64], [-6.65, 4.85, 20.69], [-2.51, 7.22, 20.22], [1.26, 4.27, 31.48], [-0.95, 3.85, 31.15], [0.29, 1.71, 31.05], [-1.94, 2.26, 29.83], [-1.9, 4.62, 29.62], [0.25, 4.13, 29.18], [0.19, 1.75, 28.0], [-13.33, 10.12, 27.61], [-2.08, 3.58, 27.42], [0.09, 4.2, 26.17], [1.23, 2.13, 25.88], [-0.96, 1.55, 25.58], [-2.14, 3.65, 24.33], [0.09, 3.03, 24.13], [-14.54, 9.86, 23.77], [-1.07, 1.72, 22.56], [-1.24, 4.15, 22.08], [0.98, 3.45, 21.97], [-14.57, 9.99, 20.69], [-2.24, 4.85, 20.67], [-1.12, 2.78, 20.2], [-13.2, 8.72, 31.48], [-12.26, 12.74, 31.15], [-11.02, 10.6, 31.05], [-13.26, 11.14, 29.83], [2.5, 4.62, 29.62], [-14.2, 8.57, 29.18], [-11.12, 10.63, 28.0], [-8.94, 10.12, 27.61], [2.32, 3.58, 27.42], [-14.37, 8.64, 26.17], [-10.08, 11.02, 25.88], [-12.27, 10.44, 25.58], [2.25, 3.65, 24.34], [-11.22, 11.91, 24.16], [-10.13, 9.85, 23.77], [-12.4, 10.61, 22.6], [-12.57, 13.02, 22.11], [-13.48, 7.87, 22.02], [-10.22, 10.01, 20.74], [2.16, 4.85, 20.65], [-12.52, 11.65, 20.25], [-8.8, 8.72, 31.48], [-11.0, 8.3, 31.15], [-9.76, 6.16, 31.05], [-8.86, 11.14, 29.83], [-11.96, 9.07, 29.62], [-9.8, 8.57, 29.18], [-9.86, 6.19, 28.0], [-7.68, 5.68, 27.61], [-12.13, 8.02, 27.42], [-9.97, 8.64, 26.17], [-8.82, 6.57, 25.88], [-7.87, 10.44, 25.58], [-12.2, 8.09, 24.35], [-9.97, 7.47, 24.12], [-8.88, 5.42, 23.76], [-7.98, 10.59, 22.55], [-11.32, 8.57, 22.13], [-9.07, 7.86, 21.94], [-8.9, 5.58, 20.63], [-12.32, 9.29, 20.73], [-11.36, 7.24, 20.21]], "relaxed_positions_A": [[-12.57, 11.11, 6.92], [-11.0, 8.89, 7.15], [-12.57, 8.89, 9.25], [-11.0, 11.11, 9.21], [-12.57, 11.11, 11.43], [-11.0, 8.89, 11.43], [-12.56, 8.93, 13.7], [-11.0, 11.14, 13.67], [-12.5, 11.24, 16.02], [-10.97, 8.96, 15.9], [-12.38, 9.3, 18.33], [-10.61, 11.47, 18.27], [-9.43, 11.11, 6.92], [-7.86, 8.89, 7.15], [-9.43, 8.89, 9.25], [-11.0, 6.66, 9.21], [-9.43, 11.11, 11.43], [-7.86, 8.89, 11.43], [-9.44, 8.92, 13.65], [-11.02, 6.69, 13.6], [-9.44, 11.18, 15.86], [-7.87, 8.96, 15.84], [-9.26, 9.05, 18.31], [-10.84, 6.87, 17.8], [-6.28, 6.67, 6.92], [-4.71, 4.44, 7.15], [-6.28, 4.44, 9.25], [-4.71, 6.66, 9.21], [-6.28, 6.67, 11.43], [-4.71, 4.44, 11.43], [-6.27, 4.46, 13.67], [-4.71, 6.69, 13.65], [-6.23, 6.75, 15.9], [-4.73, 4.47, 15.92], [-6.26, 4.77, 18.27], [-4.56, 6.91, 18.21], [-9.43, 6.67, 6.92], [-7.86, 4.44, 7.15], [-6.28, 8.89, 9.25], [-7.86, 6.66, 9.21], [-9.43, 6.67, 11.43], [-7.86, 4.44, 11.43], [-6.26, 8.92, 13.66], [-7.8, 6.7, 13.61], [-9.38, 6.72, 15.69], [-7.79, 4.51, 15.87], [-6.29, 8.98, 18.03], [-7.99, 6.77, 17.92], [-3.14, 6.67, 6.92], [-1.57, 4.44, 7.15], [-3.14, 4.44, 9.25], [-1.57, 6.66, 9.21], [-3.14, 6.67, 11.43], [-1.57, 4.44, 11.43], [-3.18, 4.45, 13.65], [-1.63, 6.65, 13.6], [-3.18, 6.69, 15.9], [-1.66, 4.46, 15.84], [-3.12, 4.58, 18.39], [-1.49, 6.81, 17.92], [-0.0, 2.22, 6.92], [-14.14, 8.89, 7.15], [-12.57, 13.33, 9.25], [-14.14, 11.11, 9.21], [0.0, 2.22, 11.43], [-14.14, 8.89, 11.43], [-15.67, 8.92, 13.69], [-14.1, 11.15, 13.68], [-0.01, 2.26, 15.84], [-14.06, 9.0, 15.99], [-0.11, 0.19, 18.19], [1.42, 2.35, 18.14], [-3.14, 2.22, 6.92], [1.57, 4.44, 7.15], [0.0, 4.44, 9.25], [-1.57, 2.22, 9.21], [-3.14, 2.22, 11.43], [1.57, 4.44, 11.43], [-0.01, 4.44, 13.65], [-1.57, 2.22, 13.6], [-3.21, 2.23, 15.69], [1.56, 4.48, 15.84], [-0.09, 4.48, 18.02], [-1.8, 2.29, 17.83], [-7.55, 4.29, 31.54], [-6.61, 8.31, 31.21], [-5.37, 6.17, 31.12], [-7.61, 6.71, 29.89], [-7.57, 9.08, 29.68], [-5.41, 8.58, 29.24], [-5.47, 6.2, 28.06], [-3.29, 5.69, 27.68], [-7.74, 8.04, 27.48], [-5.58, 8.65, 26.23], [-4.43, 6.58, 25.94], [-6.62, 6.01, 25.64], [-7.82, 8.1, 24.38], [-5.58, 7.49, 24.19], [-4.49, 5.43, 23.82], [-6.73, 6.15, 22.63], [-6.91, 8.58, 22.13], [-4.68, 7.89, 22.02], [-4.54, 5.56, 20.76], [-7.91, 9.31, 20.63], [-6.85, 7.2, 20.26], [-3.15, 4.29, 31.54], [-5.35, 3.87, 31.21], [-0.97, 6.17, 31.12], [-3.21, 6.71, 29.89], [-6.31, 4.64, 29.68], [-4.15, 4.14, 29.24], [-1.07, 6.2, 28.06], [-2.03, 1.25, 27.68], [-3.34, 8.04, 27.48], [-4.32, 4.21, 26.23], [-3.17, 2.14, 25.94], [-2.22, 6.01, 25.64], [-3.41, 8.1, 24.39], [-4.32, 3.05, 24.18], [-0.09, 5.43, 23.82], [-2.31, 6.15, 22.62], [-5.64, 4.12, 22.19], [-3.4, 3.42, 21.98], [-0.12, 5.58, 20.69], [-6.64, 4.85, 20.72], [-2.53, 7.21, 20.28], [1.25, 4.29, 31.54], [-0.96, 3.87, 31.21], [0.28, 1.73, 31.12], [-1.95, 2.27, 29.89], [-1.91, 4.64, 29.68], [0.25, 4.14, 29.24], [0.18, 1.76, 28.06], [-13.34, 10.13, 27.68], [-2.08, 3.59, 27.48], [0.08, 4.21, 26.23], [1.23, 2.14, 25.94], [-0.97, 1.56, 25.64], [-2.15, 3.66, 24.38], [0.07, 3.05, 24.17], [-14.56, 9.87, 23.83], [-1.06, 1.7, 22.61], [-1.24, 4.14, 22.15], [0.98, 3.45, 21.99], [-14.56, 9.98, 20.73], [-2.24, 4.86, 20.7], [-1.16, 2.78, 20.26], [-13.21, 8.73, 31.54], [-12.27, 12.75, 31.21], [-11.03, 10.61, 31.12], [-13.26, 11.16, 29.89], [2.49, 4.64, 29.68], [-14.21, 8.58, 29.24], [-11.13, 10.65, 28.06], [-8.94, 10.13, 27.68], [2.32, 3.59, 27.48], [-14.37, 8.65, 26.23], [-10.09, 11.03, 25.94], [-12.28, 10.45, 25.64], [2.24, 3.66, 24.39], [-11.23, 11.93, 24.21], [-10.14, 9.87, 23.83], [-12.39, 10.58, 22.66], [-12.56, 13.01, 22.18], [-13.48, 7.87, 22.05], [-10.22, 10.01, 20.78], [2.17, 4.85, 20.66], [-12.54, 11.63, 20.31], [-8.81, 8.73, 31.54], [-11.01, 8.31, 31.21], [-9.77, 6.17, 31.12], [-8.87, 11.16, 29.89], [-11.96, 9.08, 29.68], [-9.81, 8.58, 29.24], [-9.87, 6.2, 28.06], [-7.69, 5.69, 27.68], [-12.14, 8.04, 27.48], [-9.98, 8.65, 26.23], [-8.83, 6.58, 25.94], [-7.88, 10.45, 25.64], [-12.21, 8.1, 24.4], [-9.98, 7.49, 24.16], [-8.89, 5.43, 23.82], [-7.97, 10.58, 22.6], [-11.31, 8.55, 22.2], [-9.07, 7.87, 21.96], [-8.9, 5.57, 20.69], [-12.32, 9.29, 20.76], [-11.38, 7.23, 20.26]], "largest_force_eV_per_A": 0.027}, "run_times": ["structure search with the learned potential PET-MAD and D3 (189 atoms): 261 s on 16 vCPUs (AMD EPYC).", "r²SCAN+rVV10 relaxation of a slab in our DFT code, 3 runs (84 to 189 atoms): 251 to 1,534 s each on 16 vCPUs (Intel Xeon).", "r²SCAN+rVV10 single point of a slab in our DFT code, 3 runs (84 to 189 atoms): 220 to 934 s each on 16 vCPUs (Intel Xeon)."]}